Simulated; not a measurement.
{"formula": "Cs2Mn3Te4", "space_group": "Ibam", "property": "magnetocrystalline anisotropy and orbital moments", "method": {"name": "r²SCAN with spin–orbit coupling, in the projected form, by second variation, without the spins' canting", "program": "dft", "known_error": "On insulators with first-row d³ or high-spin d⁵ ions in our tests, it missed the measured anisotropy by up to 0.35 meV per magnetic atom. On eight of those in the DFT code, second variation missed by up to 0.13 meV, which was half of that crystal's measured value, and gave the wrong sign for one with a tiny anisotropy. r²SCAN has no unique form for spins that can tilt. On 60 random magnets with small cells, in the DFT code but with older PAW data and coarser k-meshes, the spin–orbit part in its multicollinear form, which we trust less, differed from the projected form's by a median of 21%, and had the other sign for 6."}, "notes": ["The anisotropy is for 0 K, and includes the dipolar energy. We haven't tested the orbital moments against measurements.", "The remaining notes are on the crystal's structure and ground state.", "Without a U, the gap in r²SCAN+rVV10 of a compound with moments on an open d shell can be several times too narrow.", "With spin–orbit coupling a gap in r²SCAN+rVV10 is usually too narrow, so it needn't be nearer the real one than the gap without.", "r²SCAN+rVV10 can choose the wrong magnetic order, or give one to a crystal that really has none."], "caution": "Some of these results are doubtful; see the notes after them.", "structure": {"cell": {"a": 6.39, "b": 12.702, "c": 15.402}, "sites": [["Cs", "8j", 0.2381, 0.3772, 0], ["Mn", "4a", 0, 0, 0.25], ["Mn", "8g", 0, 0.2552, 0.25], ["Te", "16k", 0.2376, 0.1286, 0.148]], "relaxed_in": "r²SCAN+rVV10", "starting_structure": "a measured one from the Crystallography Open Database"}, "values": {"anisotropy_constant_MJ_per_m3": 0.31, "anisotropy_energy_meV_per_magnetic_atom": 0.2, "easy_axis": "c", "hard_axis": "b", "direction_is_clear_of_the_known_error": false, "orbital_moments_μB": {"spins along c": {"Mn1": 0.033, "Mn2": 0.035}, "spins along a": {"Mn1": 0.029, "Mn2": 0.031}}}, "ground_state": {"method": "r²SCAN+rVV10", "program": "dft", "energy_above_hull_meV_per_atom": 0, "magnetic_order": "antiferromagnetic"}, "notes_on_the_results": {"notes": ["In the calculated order, spins are opposed in all of the Mn2–Mn2 pairs at 3.20 Å and in all of the Mn1–Mn2 pairs at 3.24 Å. An element's sites are numbered as they come in the structure. The real crystal's pattern can be another.", "Spin–orbit coupling is added to the collinear state by second variation. In r²SCAN the spin moments within atomic spheres are Mn1 ±4.33, Mn2 ±4.25 μB. Without spin–orbit coupling, and on a rough k-mesh, the gap is about 2.0 eV.", "The easiest direction comes out as c. Spins along a cost 0.199 meV per magnetic atom more, and along b, the hardest, 0.206. The barrier between the first two is K = 0.306 MJ/m³. In our tests on insulators semilocal functionals have missed by as much as this K, so which direction is easiest is in some doubt.", "In meV per magnetic atom, the energy along a less that along c is made of +0.164 from spin–orbit coupling in second variation and +0.035 from the dipolar fields between the atoms (without a sample's shape). Half the change in each element's spin–orbit energy is Cs −0.004, Mn +0.081, Te +0.081. That splits what two elements cause together equally between them, and would add up to the first part if second order were exact.", "Orbital moments are means over a site's atoms, projected on orthogonalised (Löwdin) atomic orbitals, in second variation, and positive where parallel to the atom's spin.", "The dipolar part is summed over the spin density of the run without spin–orbit coupling. It leaves out each atom's field on itself, taking an atom to be all the points that lie nearest to it. With touching spheres as the atoms, it would be +0.036 meV per magnetic atom, in place of +0.035.", "In its projected form, r²SCAN sees the spin density only along the direction that is being tested, so a tilt of the spins away from that direction has no exchange field. Symmetry lets the spins cant when they lie along some of these directions. The projected form leaves out the energy of that canting, which can exceed the whole anisotropy, and reverse its sign. Second variation in the multicollinear form, which includes canting but can also give an ion a false anisotropy, above all one of spin ½, would make the whole energy along a less that along c +0.198 meV per magnetic atom, in place of +0.199.", "The finest k-mesh has 192 points, with a smearing of 0.05 eV. The directions are compared by their free energies at that smearing. The PAW data and the cutoff, of 528 eV, are the defaults of the DFT code."]}, "run_times": {"this_property": ["r²SCAN single point (18 atoms, 24 k-points, spin-polarised): 22 s on 8 vCPUs (Intel Xeon).", "NumPy and SciPy, dipolar sum over the spin density: 15 s on 8 vCPUs (Intel Xeon).", "r²SCAN single point with force-theorem magnetic anisotropy, continued from the converged state, 3 runs (18 atoms, 24 k-points, spin-polarised): from 74 s to 5.1 min (192-point k-mesh for the non-self-consistent bands) on 8 vCPUs (Intel Xeon), summing to 9.6 min.", "Together these used 82 vCPU-minutes."]}}